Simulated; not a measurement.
{"formula": "LiH2PO3", "space_group": "Pna2_1", "property": "lattice thermal conductivity", "of": {"temperature_K": 600}, "method": {"name": "the phonons' Boltzmann equation with three-phonon, four-phonon and isotope scattering, and wave-like tunnelling between branches, on forces from r²SCAN", "program": "The DFT code, phono3py 4.13 and FourPhonon 1.3, with our own scripts for the force constants", "known_error": "In our tests near 300 K, some in PBEsol, crystals that were too anharmonic for this method or had imaginary modes came out at 0.3 to 4 times the measured value."}, "notes": ["The crystal is taken as perfectly ordered, and any mixing of its elements on one kind of site, as in a solid solution, would usually lower the conductivity, and greatly if their masses differ widely.", "An element's sites are numbered in the order in which the structure lists them.", "Wavevectors q are in the reciprocal axes of the conventional cell.", "The remaining notes are on the crystal's structure and ground state.", "The gap in r²SCAN is typically 20 to 30% too narrow, by our tests."], "caution": "Some of these results are doubtful; see the notes after them.", "structure": {"cell": {"a": 11.033, "b": 5.048, "c": 5.154}, "sites": [["Li", "4a", 0.0796, 0.0141, 0], ["H", "4a", 0.1282, 0.5762, 0.396], ["H", "4a", 0.1599, 0.5013, 0.8632], ["P", "4a", 0.1537, 0.32, 0.4836], ["O", "4a", 0.0693, 0.1218, 0.3614], ["O", "4a", 0.1229, 0.3337, 0.7852], ["O", "4a", 0.2124, 0.771, 0.9414]], "relaxed_in": "r²SCAN", "starting_structure": "a calculated one from the Materials Project"}, "values": {"conductivity_W_per_m_K": null}, "ground_state": {"method": "r²SCAN", "program": "dft", "energy_above_hull_meV_per_atom": 2, "magnetic_order": "none"}, "notes_on_the_results": {"notes": ["The conductivity isn't settled, since the calculation gives its phonons a mean width of 11.5% of their frequencies, which is too wide for the method, whose limit is 8%. That width may be the method's error, since the crystal has stiff bonds, with phonons up to 2764 cm⁻¹, and where such bonds swing, as in a molecular ion, this method can overstate four-phonon scattering. Without four-phonon scattering, whose calculated rates are unsure once they are so high, the mean width would be 3.1%. The fitted force constants give no imaginary phonon.", "The solution itself came to 1.67 W/(m K), as a mean over directions. That and the figures below may be far off, and count as no values. In our tests, crystals that were too anharmonic mostly came out at 0.4 to 0.9 times their measured conductivities, but CuI at 4 times. The force constants were fitted to the forces in 70 randomly displaced supercells, with Born charges found by perturbation theory with r²SCAN.", "By direction, the solution came to 1.44 W/(m K) along a, 1.96 along b and 1.63 along c.", "The heat capacity is 3.01 MJ/(m³ K). In displacements as large as classical thermal motion's, the cubic forces are 22% of the harmonic ones. The strongest bonds set that figure, which says little of a loosely held atom. Over all the modes, most of which carry little heat, the phonons' widths are on average 11.5% of their frequencies, and would be 3.1% without four-phonon scattering. Four-phonon collisions make 43% of the scattering of those that carry the heat.", "Half of the heat is carried by phonons below 46 cm⁻¹, and nine tenths below 257, in a spectrum that reaches 2764 and whose widest gap runs from 1341 to 2503. Half is carried by free paths of over 7.7 nm, in modes that hold 0.56% of the heat capacity. Half is carried by phonons that are faster than 2.5 km/s, and half by those that live longer than 2.8 ps. These medians follow whichever modes still carry the heat, so more scattering can raise them.", "By frequency, in steps of 50 cm⁻¹ from zero, the shares of the heat are 54, 27, 4, 3, 1, 2, 0, 1 and 2%, with 4% above 450. By branch, counted from the lowest at each wavevector, the first 6 carry 28, 32, 14, 4, 3 and 1%, and the other 78 together 19%.", "These are the 8 modes with the largest shares of the heat on this mesh of 189 wavevectors, each with its number of equivalent wavevectors, its frequency, speed and lifetime, and their joint share: branch 2 at q = (0, 0, 1/7), ×2, 25 cm⁻¹, 2.7 km/s, 14 ps, 4.2%; branch 3 at q = (0, 1/9, 0), ×2, 33 cm⁻¹, 4.2 km/s, 7.5 ps, 4.0%; branch 2 at q = (1/3, 1/9, 0), ×4, 34 cm⁻¹, 2.7 km/s, 6.5 ps, 3.6%; branch 2 at q = (0, 1/9, 1/7), ×4, 32 cm⁻¹, 2.6 km/s, 7.3 ps, 3.5%; branch 1 at q = (1/3, 1/9, 0), ×4, 32 cm⁻¹, 2.6 km/s, 6.8 ps, 3.4%; branch 2 at q = (1/3, 1/9, 1/7), ×8, 45 cm⁻¹, 2.8 km/s, 3.3 ps, 3.4%; branch 2 at q = (0, 1/9, 0), ×2, 20 cm⁻¹, 2.7 km/s, 15 ps, 3.3%; branch 1 at q = (1/3, 1/9, 1/7), ×8, 39 cm⁻¹, 2.6 km/s, 3.6 ps, 3.2%. The modes nearest Γ also stand for the longer waves that the mesh misses, so their shares, and those of the lowest frequencies, depend on the mesh. The four-phonon rates are sampled at random, so the lifetime and share of a mode that is scattered mostly that way can be far off.", "It would be 53% higher without four-phonon scattering, the same with one isotope of each element, and the same by relaxation times, which treat every collision as resisting the flow. Tunnelling between modes gives 59% of it, or 0.98 W/(m K), which is left out of the shares of the heat above. Our own correction for the longest sound waves, which phono3py's mesh samples poorly, gives 7% of the conductivity. In grains of 100 nm, whose walls scatter every phonon, it is 1.60 W/(m K), or 96% as much. That includes 0.98 W/(m K) of tunnelling, which was calculated again with the walls' scattering added to the modes' widths. Of the heat in those grains, tunnelling aside, half is carried below 51 cm⁻¹ and nine tenths below 277, and the lowest three branches carry 71%. With tunnelling, the conductivity within such a grain is 1.37 W/(m K) along a, 1.87 along b and 1.54 along c. Tunnelling isn't calculated again for the mean values without four-phonon scattering and with one isotope of each element, but is held at 0.98 W/(m K).", "By the fitted force constants, the lowest optical mode at Γ is 75 cm⁻¹, moving the atoms mostly along c, with 56% of its kinetic energy on O (29% on O3 and 18% on O2) and 37% on P; and the lowest mode of the waves that double the cell, at q = (1/2, 0, 0), is 38 cm⁻¹, with 56% of its kinetic energy on O (21% on O1 and 18% on O2) and 34% on P. Under 40 cm⁻¹ the fit can be off by tens of cm⁻¹, and can hide a weak instability. A mode can be low because its atoms are heavy, so these shares needn't show which atom is held most loosely.", "At 600 K its phonons are strongly damped. Heat then also shifts their frequencies, which is left out, and can change the value by a third or more. The widths and the four-phonon share may be too high, and the conductivity too low, since the crystal has stiff bonds, with phonons up to 2764 cm⁻¹, and where such bonds swing, as in a molecular ion, this method can overstate four-phonon scattering. Hydrogen's zero-point motion is large, and its effect on the force constants is left out. In our test, r²SCAN gave LiH 1.5 times its measured conductivity, and NaH 3 times a pressed pellet's.", "A separate calculation of its harmonic spectrum, by frozen waves, found no imaginary mode at its own wavevectors."]}, "run_times": {"this_property": ["Drawing of randomly displaced supercells: 3 s on 4 vCPUs (AMD EPYC).", "r²SCAN single point, 74 runs: from 5 s (84 atoms, 4 k-points) to 19 s (140 atoms, 2×2×2 k-mesh) on 16 vCPUs (AMD EPYC), summing to 11 min.", "r²SCAN DFPT permittivity and Born charges with their ground state (28 atoms, 32 k-points, further k-points of its own for the field's response): 9 s on 16 vCPUs (AMD EPYC).", "phono3py and FourPhonon, phonon Boltzmann transport with three-phonon scattering and randomly sampled four-phonon processes, after a fit of force constants to given forces (28 atoms, 189 three-phonon q-points): 6.2 min on 16 vCPUs (AMD EPYC).", "Together these used 4.7 vCPU-hours."]}}